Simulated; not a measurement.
{"formula": "Rb2UCl6", "space_group": "P2_1/c", "property": "relaxed structure and formation energy", "method": {"name": "r²SCAN+U (U = 1 eV on uranium)", "program": "dft", "known_error": "On oxides and halides of Ce and uranium in our tests, it missed measured formation enthalpies by 0.04 eV per atom on average."}, "notes": ["A learned potential took the relaxation's first steps, and DFT finished it. No distortion of lower symmetry was looked for, except any that an order of spins or orbitals brings, so the crystal may be unstable against one.", "The values with spin–orbit coupling rest on a further run, with no atom moved and the spins started along c. All the others leave it out.", "The hull is built from a list of measured and predicted phases of these elements, in the same method. Most of those were relaxed by a learned potential and then loosely by DFT, which in a few left the potential's cell as it was.", "The energies of the metals with a U, and of O₂, F₂ and Cl₂, each have a shift that is fitted to measured formation enthalpies.", "A label such as Cl1 counts that element's sites, in the structure's order.", "The formation energy is relative to bcc Rb, uranium's fitted energy and Cl₂'s fitted energy.", "The moments on uranium are the spins alone, without the orbital moment, which opposes the spin and is usually as large or larger. The real moments on uranium, and their order, may be quite different, or they may vanish.", "Uranium has no stable isotope, so this crystal is radioactive.", "The formation energy isn't corrected for spin–orbit coupling.", "In our tests on UO₂, CeO₂ and CeF₃, the gap in r²SCAN+U was about 1 to 3 eV too narrow (against the measured gaps in Chen and Kaltsoyannis, J. Phys. Chem. C 126, 11426, 2022; Lukens et al., Chemical Science, 2023; and Itoh et al., Journal of Luminescence, 2009).", "With spin–orbit coupling a gap in r²SCAN+U is usually too narrow, so it needn't be nearer the real one than the gap without.", "r²SCAN+U can choose the wrong magnetic order, or give one to a crystal that really has none."], "caution": "Some of these results are doubtful; see the notes after them.", "values": {"formation_energy_eV_per_atom": -2.232, "energy_above_hull_meV_per_atom": 0, "band_gap_eV": 1.92, "gap_is_direct": false, "least_direct_gap_eV": 1.93, "density_g_per_cm3": 3.31, "volume_Å3_per_atom": 34.69, "magnetic_order": "ferromagnetic", "kind_of_order_is_decided_in_this_method": false, "net_moment_μB_per_formula_unit": 2.0, "band_gap_with_spin_orbit_eV": 1.69, "dimensions_of_bonding": 3, "is_polar": false, "nearest_neighbours_Å": {"U–Cl": 2.62, "Rb–Cl": 3.34}, "neighbours": {"Rb": "8 Cl at 3.34 to 3.57 Å [1 more Cl at 4.12 Å]", "U": "6 Cl (2 at 2.62, 2 at 2.64 and 2 at 2.65 Å) [UCl₆ octahedron]", "Cl1": "1 U at 2.62 Å and 2 Rb at 3.38 and 3.39 Å", "Cl2": "1 U at 2.65 Å and 3 Rb (1 at 3.38, 1 at 3.53 and 1 at 3.57 Å)", "Cl3": "1 U at 2.64 Å and 3 Rb (1 at 3.34 and 2 at 3.48 Å)"}, "lowest_mixture_of_other_formulas": [{"formula": "RbUCl6", "space_group": "R-3", "share_of_atoms": 0.444, "formation_energy_eV_per_atom": -2.021, "structure_is_from": "our own calculations"}, {"formula": "Rb2UCl5", "space_group": "Pnma", "share_of_atoms": 0.444, "formation_energy_eV_per_atom": -2.313, "structure_is_from": "the Materials Project"}, {"formula": "RbCl", "space_group": "Fm-3m", "share_of_atoms": 0.111, "formation_energy_eV_per_atom": -2.213, "structure_is_from": "the Materials Project"}], "energy_above_that_mixture_meV_per_atom": -60}, "structure": {"cell": {"a": 7.266, "b": 8.372, "c": 12.274, "beta": 123.25}, "sites": [["Rb", "4e", 0.2778, 0.0839, 0.7403], ["U", "2a", 0, 0, 0], ["Cl", "4e", 0.1597, 0.0261, 0.2494], ["Cl", "4e", 0.2133, 0.7265, 0.0461], ["Cl", "4e", 0.3405, 0.1642, 0.0372]], "relaxed_in": "r²SCAN+U (U = 1 eV on uranium)", "before_relaxation": {"source": "a calculated one from the Alexandria database", "space_group": "P2_1/c", "cell": {"a": 7.643, "b": 8.49, "c": 12.571, "beta": 123.8}, "sites": [["Rb", "4e", 0.2773, 0.0844, 0.747], ["U", "2a", 0, 0, 0], ["Cl", "4e", 0.1358, 0.0348, 0.2412], ["Cl", "4e", 0.2084, 0.7319, 0.0536], ["Cl", "4e", 0.3315, 0.159, 0.0445]]}}, "notes_on_the_results": {"notes": ["Another structure of this formula, one built by analogy with a form of Cs₂UCl₆, in space group P-3m1, lies 1 meV per atom above the crystal, which counts as a tie, and its volume is about 10% smaller.", "The magnetic order is undecided, since the lowest states are too close to rank with confidence. The spins lie 7.3 Å or more apart and hardly couple, so they would be paramagnetic at all but the lowest temperatures.", "Occupations of the f shells' natural orbitals, out of 1 for each spin, with U = 1 eV on uranium: U, majority 1.00 × 2, 0.15, 0.14, 0.07, 0.04 × 2 and minority 0.09 × 2, 0.08, 0.04 × 2, 0.03, 0.00. These 5f orbitals are found without spin–orbit coupling, which would mix them, so the real states are combinations of them.", "The electrons with a U may settle in several states, and this is the lowest that a search found in this cell.", "The band gap is indirect, from Γ to the zone-boundary point k = (0.5, 0, 0). Both edges of the gap belong to the majority spin. The least direct gap within one spin lies at the zone-boundary point k = (0.5, 0, 0). Here k is in the reciprocal axes of the conventional cell."]}, "run_times": {"relaxation_and_ground_state": ["The learned potential PET-OMat, first guess at the structure, which DFT may not use (18 atoms): 11 s on 4 vCPUs (Intel Xeon).", "r²SCAN+U single point, 9 runs (18 atoms): from 24 s (12 k-points, light settings) to 4.8 min (18 k-points, spin-polarised) on 4 vCPUs (Intel Xeon), summing to 15 min.", "r²SCAN+U single point, 6 runs (spin-polarised): from 32 s (36 atoms, 9 k-points, light settings) to 2.6 min (18 atoms, 72 k-points) on 16 vCPUs (Intel Xeon), summing to 9.0 min.", "r²SCAN+U search for the lowest filling of the orbitals, 2 runs (18 atoms, 4 k-points, spin-polarised, light settings): 62 s to 1.9 min each on 4 vCPUs (Intel Xeon).", "r²SCAN+U relaxation (18 atoms, 18 k-points, spin-polarised, 14 steps): 7.7 min on 16 vCPUs (Intel Xeon).", "r²SCAN+U single point with band energies, 3 runs (18 atoms, spin-polarised): from 38 s (12 k-points, bands at 18 k-points) to 83 s (72 k-points, bands at 55 k-points) on 16 vCPUs (Intel Xeon), summing to 3.4 min.", "r²SCAN+U+SOC single point with band energies, 2 runs (18 atoms, 12 k-points): 5.0 min (bands at 18 k-points) and 16 min (with a search for the band edges over many further k-points) on 16 vCPUs.", "Together these used 12 vCPU-hours."]}}